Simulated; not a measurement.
{"formula": "Ba2SiSe4", "space_group": "P2_1/m", "property": "point defect", "of": {"defect": "Se on Si's site"}, "method": {"name": "DD-RSH-CAM supercell at one k-point, with the atoms held where r²SCAN+rVV10 left them after a search in PBEsol, and corrected for its size", "program": "VASP 6.6.1, with our DFT code for the band gap and the permittivities, and pydefect 0.10.1 for the correction", "known_error": "This sort of defect wasn't checked systematically, but donors' levels deeper than 0.1 eV were 0.4 eV from measured ones on average, and anion vacancies' 0.2 eV."}, "notes": ["Charges from +2 to −4 were calculated, in a supercell of 56 atoms whose images lie 11.8 Å apart. There, at one mean-value k-point, away from Γ, VASP relaxed 30 defect structures with PBEsol, and then, with r²SCAN+rVV10, the best at each charge that the defect held. A relaxation stops, often at its first step in the second functional, once it is predicted to gain under 4 meV more in the first or 8 meV in the second, and that gain is counted. One that runs out of steps may have up to 50 meV left. The size correction (after Kumagai and Oba) uses a static permittivity of 10.3 to 18.2 by axis.", "Only the nearest neighbours are listed, so longer bonds may be left out.", "The remaining notes are on the crystal's structure and ground state.", "The gap in r²SCAN+rVV10 is typically 20 to 30% too narrow, by our tests."], "caution": "Some of these results are doubtful; see the notes after them.", "structure": {"cell": {"a": 6.878, "b": 7.03, "c": 9.194, "beta": 109.24}, "sites": [["Ba", "2e", 0.2088, 0.25, 0.0415], ["Ba", "2e", 0.2956, 0.25, 0.5813], ["Si", "2e", 0.8007, 0.25, 0.2148], ["Se", "2e", 0.589, 0.25, 0.3595], ["Se", "2e", 0.6444, 0.25, 0.9534], ["Se", "4f", 0.0112, 0.5052, 0.277]], "relaxed_in": "r²SCAN+rVV10", "starting_structure": "a calculated one from the Materials Project"}, "values": {"host_band_gap_eV": 3.82, "stable_charges": [2, 0, -2, -4], "further_charges_may_be_stable": true, "transition_levels": [{"charges": "+2/0", "above_valence_band_eV": 1.06, "below_conduction_band_eV": 2.76}, {"charges": "0/-2", "above_valence_band_eV": 2.02, "below_conduction_band_eV": 1.8}, {"charges": "-2/-4", "above_valence_band_eV": 2.63, "below_conduction_band_eV": 1.19}]}, "ground_state": {"method": "r²SCAN+rVV10", "program": "our DFT code", "energy_above_hull_meV_per_atom": 0, "magnetic_order": "none"}, "notes_on_the_results": {"notes": ["VASP then ran DD-RSH-CAM on seven of the defect's structures and on the perfect cell, with the atoms held. Those are the states that were stable in r²SCAN or might become so, and the hybrid hasn't tested any other charge. The valence-band top is the perfect cell's highest level, moved by r²SCAN's step from its k-point to the true top, and the gap of 3.8 eV is DD-RSH-CAM's by our DFT code. DD-RSH-CAM's share of exact exchange falls from 100% at short range to 19% at long range, which is the inverse of the crystal's electronic permittivity, and is half way between at 0.4 Å.", "As the Fermi level rises through the gap, the defect's charge goes from +2 to 0, then −2, then −4. (+2/0) lies 1.06 eV above the valence-band top and 2.76 eV below the conduction-band bottom. It takes more than one electron at once, but there the charge +1 lies 0.05 eV higher, so near that a negative U isn't shown. (0/−2) lies 2.02 eV above the valence-band top and 1.80 eV below the conduction-band bottom. It takes more than one electron at once (negative U), and there the charge −1 lies 0.14 eV higher. (−2/−4) lies 2.63 eV above the valence-band top and 1.19 eV below the conduction-band bottom. It takes more than one electron at once, but there the charge −3 lies 0.02 eV higher, so near that a negative U isn't shown.", "Counting from the valence-band top, the study from r²SCAN+rVV10's energies, in HSE06's gap of 3.2 eV, has (+2/+1) at 0.42 eV; (+1/0) at 0.44 eV; (0/−2) at 1.68 eV; (−2/−4) at 2.27 eV. That puts (+2/+1) 2.83 eV, (+1/0) 2.81 eV, (0/−2) 1.57 eV and (−2/−4) 0.98 eV below HSE06's conduction-band bottom.", "At a charge of +2, it has 3 Se at 2.35 Å, where Si had 4 Se at 2.26 to 2.29 Å (of which 1 Se is now 3.15 Å away), and one Se atom has moved 1.4 Å away from the defect's site, and two Se have formed a bond of 2.41 Å. At a charge of 0, it has 4 Se at 2.42 to 2.59 Å, where Si had 4 Se at 2.26 to 2.29 Å. At a charge of −2, it has 3 Se at 2.41 to 2.60 Å, where Si had 4 Se at 2.26 to 2.29 Å (of which 1 Se is now 3.63 Å away), and lies 1.1 Å off the site, and 2 Se atoms have moved 0.6 to 0.7 Å away from the defect's site. At a charge of −4, it has 1 Se at 2.43 Å, where Si had 4 Se at 2.26 to 2.29 Å (of which 3 Se are now 3.16 to 3.80 Å away), and lies 1.8 Å off the site, and one Se atom has moved 1.8 Å away from the defect's site.", "At a charge of +2, DD-RSH-CAM leaves a force of 0.8 eV/Å, net of any in the perfect cell, on an atom, so that state might gain up to some tenths of an eV by relaxing.", "At a charge of −4 at least one starting structure didn't settle, or rearranged the whole cell, and is left out.", "The remaining notes are on the crystal's structure and ground state.", "Learned potentials relaxed some other structures of this formula and put them higher, and DFT didn't calculate them, so one may still be lower."]}, "run_times": {"this_property": ["Our DFT code, r²SCAN DFPT permittivity and Born charges with their ground state (14 atoms, 36 k-points, 96-point k-mesh for the density and further k-points of its own for the field's response): 99 s on 16 vCPUs (AMD EPYC).", "Our DFT code, RPA@r²SCAN dielectric matrix at one q-point with its ground state (14 atoms, 2 k-points, 1,751 empty bands, 150 eV screening cutoff): 60 s on 16 vCPUs (AMD EPYC).", "Our DFT code, DD-RSH-CAM single point (14 atoms, 24 k-points): 2.3 min on 16 vCPUs (AMD EPYC).", "Our DFT code, DD-RSH-CAM's screened stand-in single point with band energies (14 atoms, 24 k-points, bands at 1 k-point): 2.9 min on 16 vCPUs (AMD EPYC).", "Our DFT code, r²SCAN single point, 2 runs (14 atoms): 5 s (24 k-points) and 21 s (96 k-points) on 4 vCPUs.", "Our DFT code, r²SCAN single point with band energies, 4 runs (14 atoms): from 14 s (24 k-points, bands at 11 k-points) to 31 s (24 k-points, bands at 75 k-points) on 4 vCPUs, summing to 90 s.", "Our DFT code, HSE06 single point with band energies (14 atoms, 24 k-points, bands at 1 k-point): 2.8 min on 16 vCPUs (AMD EPYC).", "Our DFT code, r²SCAN DFPT Γ-point phonons, permittivity and Born charges with their ground state (14 atoms, 36 k-points, 96-point k-mesh for the density and further k-points of its own for the field's response): 2.9 min on 16 vCPUs (AMD EPYC).", "pydefect, finite-size charge corrections, 36 runs: 2 to 3 s each on 4 vCPUs (AMD EPYC), summing to 88 s.", "Its runs, timed or not, include those on the perfect crystal, and the semilocal search for the defect's structures."]}}